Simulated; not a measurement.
{"property": "binding of a point defect to a dislocation", "host": "CdTe", "host_structure": "zinc-blende", "dislocation": "Frank partial of interstitial type", "burgers_vector": "1/3⟨111⟩, 3.79 Å long", "line": "⟨110⟩", "fault_plane": "{111}", "core": "Cd core", "form": "a bonding that the learned potential proposed", "defect": "P in place of Te", "series": ["Substitutes for Te, and its vacancy, at the Frank partial of interstitial type (Cd core) in CdTe, by defect", "P in place of Te at the dislocations of CdTe, by dislocation"], "definition": "The defect's energy in the perfect crystal less that at its best place found at the core, each over the same cell without it, so that a positive value means attraction. The defect is defined by the atoms added and removed, and may take any shape. The main value has the Fermi level 65% of the way up each method's own gap, which is about as near to the middle as the clean cores stay neutral in HSE06, and on each side the charge that HSE06 makes stable there, among those found. The cores' own bands keep their filling.", "cell": "A periodic cell of 624 atoms, 18.5 Å long along the line, has two straight dislocations of opposite sign, joined by a ribbon of extrinsic stacking fault. Each lies 24 Å from the nearest other, and the cell was strained to cancel its mean stress, except along the line. The two cores are chemically unlike, and can carry opposite charges, which shifts each one's electrostatic potential. One dislocation takes the defect.", "method": "Plane-wave PAW DFT in our DFT code, at 0 K, with no vibrations or spin–orbit coupling. Every run has a cutoff of 330 eV (the middle of its fade, and below the program's default for many elements), with our DFT code's larger frozen core for Cd and Te, and Gaussian smearing of 0.01 eV. r²SCAN relaxed the structures, at its own lattice. The values in HSE06 and a dielectric-dependent r²SCAN hybrid (13.3% exact exchange, which is 1/ε∞ in r²SCAN) are single points on those. Each supercell's energy follows our DFT code's search for lower electronic states, magnetic ones included. The reference is a perfect supercell of 576 atoms with the same length along the line. Forces are under 0.02 eV/Å, at the k-point (¼, ¼, ¼). Charged cells have Kumagai and Oba's correction, with r²SCAN's static permittivity (a mean of 10.7), and the two cells are aligned by the potential at the atoms farthest from the cores. A charge counts only where our own test finds its carriers bound to the defect, and not spread through the cell or along a core. A carrier that only a hybrid's own relaxation would trap is missed.", "search": "At the core the learned potential PET-MAD made 62 relaxations, from unlike sites and from random leaps. At each charge of the main search another learned potential relaxed 42 starts. DFT relaxed 29 structures: the lowest of those and some sites picked for their strain or bonding, and at other charges its own lowest and some with a bond opened. The perfect crystal was searched likewise, with 11 in DFT.", "known_errors": "This kind of calculation missed its small check against measurements. In Si, r²SCAN binds neutral O 44% and neutral B 90% more strongly than measured, and neutral Au 53% more weakly, though measurements average over sites. A weaker check of sites, mostly against images of nitride alloys, passed with 9 of 10: in eight cases in GaN, AlN and diamond (four from one experiment) r²SCAN puts the solute on the observed side of the core, as its size alone would, and in GaN it picks the dislocation that gathers more Al, but not the one that gathers more Mg. Binding energies in other hosts, and the charge levels, are unchecked. In 15 repeats, a cell with 1.8 times the atoms changed r²SCAN's binding by 0.025 eV (3%) on average, and by up to 0.08 eV (20%) for a charged dopant in GaAs. In 5, a longer line changed it by 0.016 eV (1%) on average. In 29 random cases, two searches from different seeds, one twice as wide and neither with exchanges of atoms, gave main values within 0.05 eV in 25. For a vacancy and an interstitial in SiC they differed by 0.6 and 0.7 eV (19 and 66%). In 6 cases the energy at some charge differed by over 0.1 eV, so the other charges and the levels are less sure. On 67 bindings in 14 semiconductors, r²SCAN in VASP differed by 0.024 eV (2%) on average, and at most by 0.18 eV (43%), for Cu in InP. That leaves out five in which VASP ended in another spin state, and those in which it gave no value. In 58 tests of r²SCAN, PBEsol and RPBE on small cells, these settings gave forces within 0.5% of those at 600 eV with the default cores.", "doubts": ["A charged defect's binding here includes the electrostatic potential of a charged line, which depends on the distance to the other core, and in a real crystal on its screening.", "Some of these results are doubtful; see the notes after them."], "charge": {"at_the_core": 1, "in_the_perfect_crystal": -1}, "binding_energy_eV": {"r²SCAN": 0.3, "HSE06": 0.48, "dielectric-dependent r²SCAN hybrid": 0.23}, "agreement": "All find attraction. They span 0.25 eV, or 74% of their mean size.", "by_charge": {"+3": {"r²SCAN at the core": "4 Cd at 2.50–2.62 Å, 0.0 μB, but not stable while the clean core is neutral, so the core itself may hold these carriers", "r²SCAN in the perfect crystal": "leaves holes in a band"}, "+2": {"r²SCAN at the core": "not calculated", "r²SCAN in the perfect crystal": "leaves holes in a band"}, "+1": {"r²SCAN at the core": "4 Cd at 2.46–2.53 Å, 0.0 μB", "r²SCAN in the perfect crystal": "3 Cd + 1 Te at 2.52–2.59 Å, 0.0 μB, and metastable, as freeing carriers to a band gains 0.39 eV"}, "0": {"r²SCAN at the core": "5 Cd at 2.62–2.72 Å, 1.0 μB", "r²SCAN in the perfect crystal": "leaves holes in a band"}, "−1": {"r²SCAN at the core": "4 Cd at 2.48–2.51 Å, 0.0 μB", "r²SCAN in the perfect crystal": "4 Cd at 2.50–2.51 Å, 0.0 μB", "binding_eV": {"r²SCAN": 0.08, "HSE06": 0.09}}}, "charge_levels": {"about": "Transitions between the charges that count, in eV above the perfect crystal's valence edge, so with no shallow, hydrogen-like ones. HSE06 has only the charges that r²SCAN makes stable, or nearly so, in or near its gap, at the core or in the crystal. The core's are given only within the window in which the clean core stays neutral, as judged by the clean array's bands and by opening or forming a bond to trap two carriers, with like trials of one.", "r²SCAN": {"crystal's_gap": 1.17, "in_the_perfect_crystal": "none found", "window": [0.67, 1.15], "at_the_core": {"+1/−1": 0.87}, "binding_eV_with_the_Fermi_level_at_the_window's_ends": [0.48, 0.08]}, "HSE06": {"crystal's_gap": 1.52, "in_the_perfect_crystal": {"+1/−1": 0.13}, "window": [0.93, 1.49], "at_the_core": {"+1/−1": 1.18}, "binding_eV_with_the_Fermi_level_at_the_window's_ends": [0.59, 0.09]}}, "by_place": {"about": "r²SCAN's binding at each unlike place that it relaxed, with the charge −1 there and in the perfect crystal. It leaves out 2 where the defect didn't hold that charge or the other dislocation changed, which may be lower.", "columns": ["x from the core's middle (Å)", "y", "the clean site's volume (% over the crystal's)", "nearest atoms", "binding (eV)"], "rows": [[0.7, 3.7, -3.0, "4 Cd at 2.48–2.51 Å", 0.08], [0.7, 3.7, -2.8, "4 Cd at 2.49–2.51 Å", 0.08], [4.7, 4.2, -2.9, "4 Cd at 2.48–2.49 Å", 0.01], [12.8, -10.8, 0.1, "4 Cd at 2.50–2.51 Å", 0.0, "between the dislocations"], [-3.2, 2.6, 6.2, "4 Cd at 2.54–2.57 Å", -0.04], [-1.9, -1.8, 2.9, "4 Cd at 2.53–2.58 Å", -0.05], [3.6, 0.5, -9.7, "4 Cd at 2.48–2.50 Å", -0.09]]}, "structures_in_r²SCAN": {"about": "Of the main states. Atoms are given in Å from the guest, with z along the line, and at the core y normal to {111}. The crystal's nearest neighbours are 2.84 Å apart. A Löwdin charge depends on its basis, and suits only a comparison of the two places.", "clean_core": {"period_ang": 4.64, "in_9.27_ang_of_line": {"rings_of_3_4_5_or_7_atoms": {"5": 2, "7": 4}, "atoms_without_their_four_usual_neighbours": {"Cd bonded to 1 Cd and 2 Te": 4}}, "shortest_and_longest_bonds_ang": {"Cd–Te": [2.79, 2.97], "Cd–Cd": [2.66, 2.66]}, "least_and_greatest_bond_angle_deg": [76, 154]}, "at_the_core": {"ang_from_the_core's_middle": 3.7, "side": "the extra half-plane's (compressed)", "clean_site's_Voronoi_volume_percent_over_the_crystal's": -3.0, "clean_site's_neighbours": {"Cd": 4}, "electron's_potential_energy_at_the_clean_site_over_the_far_atoms'_eV": 0.05, "nearest_atoms": "4 Cd at 2.46–2.53 Å", "ang_off_its_site": 0.06, "host_atoms_that_moved_over_0.3_bonds": 2, "Lowdin_charge_e": -1.41, "moment_added_to_the_cell_muB": 0.0, "charge_correction_eV": 0.06, "atoms": ["P 0.00 0.00 0.00", "Cd 0.44 -2.29 0.79", "Cd -1.20 0.76 2.05", "Cd -1.29 0.32 -2.12", "Cd 2.27 1.12 -0.07", "Te -1.31 3.26 -2.37", "Te 2.98 -3.14 -0.11", "Te -1.38 3.56 2.25", "Te -3.71 -1.05 2.30", "Cd 0.45 -2.53 3.72", "Te 0.01 0.08 4.55", "Te 3.99 0.56 2.16", "Te -3.79 -1.20 -2.33", "Te 3.96 0.63 -2.34", "Te 0.02 -0.01 -4.65", "Te 2.58 3.98 -0.07", "Cd -2.74 4.18 -0.14"]}, "in_the_perfect_crystal": {"nearest_atoms": "4 Cd at 2.50–2.51 Å", "ang_off_its_site": 0.0, "host_atoms_that_moved_over_0.3_bonds": 0, "Lowdin_charge_e": -1.4, "moment_added_to_the_cell_muB": 0.0, "charge_correction_eV": 0.05, "atoms": ["P 0.00 0.00 0.00", "Cd 0.00 -2.50 0.00", "Cd 2.36 0.83 0.00", "Cd -1.18 0.83 -2.05", "Cd -1.18 0.83 2.05", "Te 2.66 3.71 0.00", "Te 1.31 -3.75 2.27", "Te -3.95 0.01 2.30", "Te -1.33 3.71 -2.31", "Te -1.33 3.72 2.31", "Te 3.97 0.01 -2.27", "Te -3.95 0.01 -2.31", "Te 3.97 0.01 2.27", "Te 1.31 -3.75 -2.27", "Te -2.62 -3.75 0.00", "Te -0.03 0.02 4.58", "Te -0.03 0.01 -4.58"]}}, "notes_on_the_results": {"doubts": ["Atoms over two bonds from the defect moved by up to 1.4 Å, so the core has shifted or been rebuilt, and the value holds for one defect in each 19 Å of line."]}, "run_times": ["r²SCAN relaxation of the host alone in the dipole's cell, with a search for lower electronic states, in our DFT code (624 atoms): 90 s on one H100.", "a search of a defect's sites and shapes, with the learned potential PET-MAD, 2 runs (576 to 624 atoms): 233 to 253 s each on 16 vCPUs (AMD EPYC 9755).", "r²SCAN relaxation of the defect in the dipole's cell, with a search for lower electronic states, in our DFT code, 29 runs (624 atoms): 87 to 386 s each on one H100.", "relaxations with a learned potential, and not DFT, 9 runs (576 to 624 atoms): 4 to 22 s each on one shared H100.", "r²SCAN relaxation of the host after the guest has left, in the dipole's cell, with a search for lower electronic states, in our DFT code, 8 runs (624 atoms): 104 to 197 s each on one H100.", "HSE06 single point of the defect in the dipole's cell, with a search for lower electronic states, in our DFT code, 4 runs (624 atoms): 211 to 215 s each on one H100.", "HSE06 single point of the host alone in the dipole's cell, with a search for lower electronic states, in our DFT code (624 atoms): 216 s on one H100.", "r²SCAN relaxation of carriers that the clean core traps, in the dipole's cell, with a search for lower electronic states, in our DFT code, 7 runs (624 atoms): 167 to 563 s each on one H100.", "HSE06 single point of carriers that the clean core traps, in the dipole's cell, with a search for lower electronic states, in our DFT code, 2 runs (624 atoms): 215 to 216 s each on one H100.", "dielectric-dependent r²SCAN hybrid single point of the defect in the dipole's cell, with a search for lower electronic states, in our DFT code (624 atoms): 318 s on one H100.", "dielectric-dependent r²SCAN hybrid single point of the host alone in the dipole's cell, with a search for lower electronic states, in our DFT code (624 atoms): 301 s on one H100.", "r²SCAN relaxation of the host alone in the perfect supercell, with a search for lower electronic states, in our DFT code (576 atoms): 61 s on one H100.", "r²SCAN relaxation of the defect in the perfect supercell, with a search for lower electronic states, in our DFT code, 11 runs (576 atoms): 70 to 143 s each on one H100.", "HSE06 single point of the defect in the perfect supercell, with a search for lower electronic states, in our DFT code, 2 runs (576 atoms): 164 to 175 s each on one H100.", "HSE06 single point of the host alone in the perfect supercell, with a search for lower electronic states, in our DFT code (576 atoms): 135 s on one H200.", "dielectric-dependent r²SCAN hybrid single point of the defect in the perfect supercell, with a search for lower electronic states, in our DFT code (576 atoms): 238 s on one H100.", "dielectric-dependent r²SCAN hybrid single point of the host alone in the perfect supercell, with a search for lower electronic states, in our DFT code (576 atoms): 201 s on one H200."]}